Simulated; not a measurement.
{"formula": "Cu2CdSiS4", "space_group": "I-42m", "property": "elastic stiffness", "method": {"name": "r²SCAN, from the stresses under strains of about 1% with the atoms relaxed, at 0 K", "program": "dft", "known_error": "In our tests of r²SCAN on semiconductors and insulators without moments, the bulk modulus was typically 6% from the measured one (167 crystals), and the shear modulus 4%, mostly too high (57)."}, "notes": ["The constants are the independent ones, in Voigt's notation, with x along a and y in the plane of a and b.", "The first three moduli are a polycrystal's, as Hill's means of Reuss's and Voigt's bounds, and they give the sound speeds and the Debye temperature. The hydrostatic bulk modulus is a single crystal's, in the limit of zero pressure. The minimum conductivity is Cahill's estimate of what vibrations alone would carry in the same solid fully disordered, at high temperature, and isn't the crystal's.", "An elastically stable crystal can still have unstable vibrations.", "The remaining notes are on the crystal's structure and ground state.", "r²SCAN puts Cu's and Ag's filled d levels too high, so such a compound's gap is typically 0.6 to 1.1 eV too narrow, and can close."], "structure": {"cell": {"a": 5.457, "c": 10.252}, "sites": [["Cu", "4d", 0, 0.5, 0.25], ["Cd", "2a", 0, 0, 0], ["Si", "2b", 0, 0, 0.5], ["S", "8i", 0.2186, 0.2186, 0.3705]], "relaxed_in": "r²SCAN", "starting_structure": "a calculated one from the Alexandria database"}, "values": {"bulk_modulus_GPa": 81.6, "shear_modulus_GPa": 31.2, "young_modulus_GPa": 83.0, "poisson_ratio": 0.33, "elastically_stable": true, "elastic_constants_GPa": {"C11": 112, "C12": 73.3, "C13": 66.8, "C33": 99.6, "C44": 41.8, "C66": 44.9}, "density_g_per_cm3": 4.31, "hydrostatic_bulk_modulus_GPa": 81.3, "bulk_modulus_bounds_GPa": [81.3, 82.0], "shear_modulus_bounds_GPa": [28.9, 33.5], "universal_anisotropy_index": 0.8, "bulk_over_shear_modulus": 2.62, "young_moduli_along_x_y_z_GPa": [55.3, 55.3, 51.5], "linear_compressibilities_along_x_y_z_per_TPa": [3.43, 3.43, 5.43], "longitudinal_sound_speed_km_per_s": 5.35, "transverse_sound_speed_km_per_s": 2.69, "mean_sound_speed_km_per_s": 3.02, "debye_temperature_K": 336, "minimum_lattice_thermal_conductivity_W_per_m_K": 0.84}, "measured": ["Measured on Cu2CdSiS4 (orthorhombic, Pmn21): density 4.27 g/cm³ (X-ray density)."], "ground_state": {"method": "r²SCAN", "program": "dft", "energy_above_hull_meV_per_atom": 0, "magnetic_order": "none"}, "run_times": {"this_property": ["r²SCAN relaxation in a fixed cell for the elastic constants, 2 runs (8 atoms, 147 k-points, 5 steps): 13 to 14 s each on 16 vCPUs (AMD EPYC).", "r²SCAN relaxation in a fixed cell for the elastic constants, 3 runs (8 atoms, 147 k-points): from 9 s (1 step) to 27 s (6 steps) on 4 vCPUs (AMD EPYC), summing to 58 s.", "Together these used 11 vCPU-minutes."]}}